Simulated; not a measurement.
{"formula": "YMnC2", "space_group": "Amm2", "property": "optical response and colour of a metal", "method": {"name": "r²SCAN", "program": "dft", "known_error": "In our tests on 21 metals, its reflectance near 633 nm missed the measured one by 4 percentage points in the median, but by 19 to 28 in copper, TiN and AuAl₂, and in an earlier test by 38 in VN."}, "notes": ["The spectrum is that of independent particles, without local fields or spin–orbit coupling. The free electrons' damping isn't calculated, but taken as 0.1 eV. The transitions between bands are smeared by 0.1 eV, and their lifetimes, which would smooth peaks and dips, are left out.", "A reflectance is a flat surface's at normal incidence, and the colour is that of its mirror reflection in daylight. They and ε are means over polarisations. The film is free-standing and has that mean ε, and the sunlight is AM1.5G. The sphere is far smaller than the wavelength, and a value for a range is a mean over photon energy.", "These are the figures of the magnetic order that is given, and can change much with that order. The plasma energy and colour can be far off if the moments are false.", "The lowest plasmon is taken as the first energy at which ε₁ rises through zero with an ε₂ under 2, or under 5 if that zero is sharp. The strongest peak of energy loss can lie far higher. Over 8 eV ε₁ often grazes zero, so the plasmon can be many eV wide, and another zero could have counted. Its energy hasn't been tested against measurement.", "The remaining notes are on the crystal's structure and ground state.", "r²SCAN can give a metal moments that are too large, or that the real one lacks, and can choose the wrong order."], "caution": "The crystal's structure or ground state is in some doubt; see the notes after the results.", "values": {"unscreened_plasma_energy_of_free_electrons_eV": 3.0, "least_unscreened_plasma_energy_over_polarisations_eV": 2.32, "polarisation_of_plasmon_and_onset": "along a", "lowest_plasmon_eV": 15.2, "interband_onset_eV": 0.38, "reflectance_percent": {"450 nm": 39, "550 nm": 43, "633 nm": 42, "650 nm": 42}, "permittivity_at_633_nm": {"ε1": 10, "ε2": 14}, "interband_ε2": {"0.5 eV": 1.7, "0.75 eV": 5.2, "1 eV": 6.3, "1.25 eV": 7.5, "1.5 eV": 11, "2 eV": 14, "3 eV": 10, "5 eV": 6.0}, "colour_CIELAB": {"L*": 71, "a*": -3, "b*": 4, "C*": 5}, "sunlight_absorbed_by_an_opaque_piece_percent": 59, "daylight_through_a_10_nm_film_percent": 30, "width_of_hyperbolic_range_eV": 0.06, "absorption_of_a_small_sphere_in_water_um2_per_um3": {"400 to 700 nm": 15, "700 to 1350 nm": 4.5}, "mean_interband_ε2_from_800_to_2500_nm": 6.6}, "structure": {"cell": {"a": 3.623, "b": 4.636, "c": 6.084}, "sites": [["Y", "2a", 0, 0, 0], ["Mn", "2b", 0.5, 0, 0.4034], ["C", "4e", 0.5, 0.1524, 0.7138]], "relaxed_in": "r²SCAN", "starting_structure": "a calculated one from the Open Quantum Materials Database"}, "ground_state": {"method": "r²SCAN", "program": "dft", "energy_above_hull_meV_per_atom": 0, "magnetic_order": "ferromagnetic"}, "notes_on_the_results": {"notes": ["The free electrons' plasma energy is 3.00 eV (3.5 along a, 3.0 along b and 2.3 along c). The plasmon is given for light polarised along a, where the crystal conducts best. That polarisation's ε₁ first rises through zero at 0.87 eV, but with an ε₂ of 6.9 that is too damped to count as a plasmon. The lowest zero that is sharp, or has little loss, is the plasmon at 15.20 eV.", "Up to 8 eV, the mean ε₂ of the transitions between bands has local peaks of 15 at 2.2 eV and 8.5 at 5.8 eV. For light polarised along a, the ε₂ of the transitions between bands first reaches 1 at 0.38 eV. A clear window, in which it stays under 1 just above the plasmon, is looked for only where the plasmon lies under 5 eV.", "At 633 nm, by axis, ε is 4.5 + 9.5i along a, 13 + 18i along b and 14 + 14i along c. Depending on the polarisation, it reflects 36% along a, 47% along b and 43% along c, a contrast of 11 points.", "Between 0.5 and 5 eV, a small sphere of it in water absorbs with its most prominent peak at 4.40 eV, where its cross-section for each volume is 49 μm² per μm³ and ε is −1.5 + 7.3i for the polarisation that absorbs most. The sphere's plasmon needs ε₁ near −3.5 and a small ε₂.", "From 0.64 eV to 0.70 eV the crystal is hyperbolic: ε₁ is negative for one polarisation and positive for another, and in both larger in size than ε₂. The loss matters least at 0.68 eV, where ε is −9.2 + 7.4i along a, 4.8 + 9.3i along b and 6.4 + 5.2i along c. Its lower end is set by the positive ε₁, and just beyond it ε is 5.0 + 5.2i along c. Its upper end is set by the negative ε₁, and just beyond it ε is −7.2 + 7.3i along a.", "The remaining notes are on the crystal's structure and ground state.", "Learned potentials relaxed some other structures of this formula and put them higher, and DFT didn't calculate them, so one may still be lower."]}, "run_times": {"this_property": ["r²SCAN single point with independent-particle optics (4 atoms, 4,320 k-points, 2,160-point k-mesh for the optics, 46 bands, k·p interpolation between the k-points, spin-polarised): 35 s on 16 vCPUs (AMD EPYC)."]}}